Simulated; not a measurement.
{"material": "amorphous La₀.₆Lu₀.₄O₁.₅ on monolayer MoS₂", "family": "amorphous insulators on monolayer channels", "design": {"channel": "MoS2", "host": "La", "guest": "Lu", "share": 0.4, "nitrogen": 0}, "what": "one periodic stack of partly crystallised La₀.₆Lu₀.₄O₁.₅ and monolayer MoS₂, with two interfaces", "formula": "La24Lu16Mo12H8O64S24", "method": "A stack is periodic, with one perfect trigonal prismatic sheet of 12 formula units between the two faces of a film of the insulator. The film was melted and quenched alone by the learned potential PET-MAD, with every mass set to 25 u, and four hydrogens on each face, which extra anions balance (two H₂O in an oxide). Restraints kept it within 21 Å, the anions apart, and each hydrogen on an anion near its face. That potential, with D3's dispersion, laid the sheet on the film and set the stack's height. Then r²SCAN+rVV10 relaxed its atoms for up to about eight steps at Γ, and r²SCAN at one other k-point lined up the sheet and the film's middle by the potentials at their atoms. The insulator's edges are medians over 6 cells of the glass alone, which PET-MAD quenched and r²SCAN relaxed. They are from PBE0 with 1/ε∞ of exact exchange, in one snapshot of PET-MAD's zero-point and 300 K vibrations. The sheet is cut from the 2H crystal, as r²SCAN+rVV10 relaxes that. Its edges are the free sheet's in HSE06, each moved as spin–orbit coupling moves r²SCAN's. The code is our DFT code, but for the crystal, the spin–orbit shifts and the glass's ε∞, which are VASP's.", "check_against_measurements": {"summary": "This method failed its check, against 20 barriers for holes by photoemission on MoS₂ and WS₂ of one or more layers. A change of insulator was 1.31 eV off (root mean square), where 0.5 was allowed and predicting no change gives 1.28. The values were 1.0 eV off, and the worst, one each of TiO₂ and ZnO, 2.5 eV. Three changes of channel on silica were 0.95 eV off, against 0.57. Six conduction edges by internal photoemission were from 0.4 eV too low to 1.4 eV too high. These figures are from before hydrogen was tethered to the anions in the melt. The channel's gap, which the barrier for electrons subtracts, is unchecked, as are the density, the permittivity and the bonds.", "properties": {}}, "caveats": ["The barriers rest on the dipoles of the film's faces, which the potential and the assumed amount of hydrogen set, and the standard errors leave that out. The potential feels no long-range field, and nothing keeps a film unpolarised. So a stack's barriers are for the film's middle, between faces whose own can differ by 2 eV. An insulator that is grown on a sheet may meet it quite differently, and its screening of the sheet's gap isn't included.", "A stack has a gap if r²SCAN gives it over 0.3 eV at its one k-point. The others are averaged in, and the mean is unsound if they are the majority.", "By our own rule, a cell is partly crystallised if its cations' strongest Bragg peak is over half a perfect crystal's. Glassy ones have 0.15 to 0.4 of it, and some lie between.", "The hybrid's gaps of these glasses can miss those of real films by about 2 eV either way. Silica's is 9.9 eV against a measured 8.9 (Afanas'ev and Stesmans, 2000).", "The quick quench leaves defects in some films, such as molecules of water, or silicon with under four anions."], "this_stack": {"electron_barrier_ev": 3.871, "hole_barrier_ev": -0.713, "r2scan_gap_at_one_k_point_ev": 0.446}, "mean_of_all_stacks": {"electron_barrier_ev": 3.672, "hole_barrier_ev": -0.515, "percent_with_a_gap": 87.5}, "partly_crystallised": true, "strongest_bragg_peak_of_the_cations": 0.606, "closest_pair_across_without_hydrogen": {"atoms": "S–O", "angstrom": 2.88}, "hydrogens_on_no_anion": 0, "oxygens_with_two_or_more_hydrogens": 0, "quench_ps": 14.4, "structure_from_learned_potential": {"lattice_angstrom": [[11.0, 0.0, 0.0], [-5.5, 9.526, 0.0], [0.0, 0.0, 24.019]], "sites_fractional": [["Mo", 0.1797, 0.6428, 0.0585], ["S", 0.8447, 0.3131, 0.9931], ["S", 0.8443, 0.3081, 0.1233], ["Mo", 0.345, 0.9786, 0.058], ["S", 0.0125, 0.644, 0.9965], ["S", 0.0122, 0.6452, 0.1238], ["Mo", 0.1779, 0.1446, 0.0578], ["S", 0.8443, 0.8099, 0.994], ["S", 0.8442, 0.8135, 0.1239], ["Mo", 0.3437, 0.4769, 0.0582], ["S", 0.0109, 0.1448, 0.9928], ["S", 0.009, 0.1448, 0.121], ["Mo", 0.511, 0.8096, 0.0557], ["S", 0.1785, 0.4776, 0.9924], ["S", 0.1767, 0.4754, 0.1229], ["Mo", 0.5084, 0.3085, 0.0593], ["S", 0.1764, 0.9762, 0.9936], ["S", 0.1791, 0.9797, 0.1235], ["Mo", 0.6774, 0.6458, 0.0593], ["S", 0.3456, 0.3115, 0.9935], ["S", 0.3422, 0.3108, 0.1234], ["Mo", 0.843, 0.9765, 0.0572], ["S", 0.5109, 0.6414, 0.9928], ["S", 0.5097, 0.6461, 0.1226], ["Mo", 0.677, 0.1445, 0.0574], ["S", 0.3431, 0.8107, 0.9926], ["S", 0.348, 0.8118, 0.121], ["Mo", 0.8447, 0.4757, 0.06], ["S", 0.5102, 0.1451, 0.993], ["S", 0.511, 0.1427, 0.1235], ["Mo", 0.0111, 0.8126, 0.0596], ["S", 0.6781, 0.4763, 0.997], ["S", 0.6758, 0.4777, 0.1233], ["Mo", 0.0108, 0.312, 0.0573], ["S", 0.6779, 0.9783, 0.9917], ["S", 0.6744, 0.9746, 0.1203], ["O", 0.7623, 0.2629, 0.7663], ["O", 0.2203, 0.7482, 0.6013], ["O", 0.7183, 0.3703, 0.2429], ["O", 0.5081, 0.4512, 0.6175], ["La", 0.0362, 0.7539, 0.6595], ["Lu", 0.9221, 0.041, 0.4129], ["La", 0.5683, 0.36, 0.3231], ["O", 0.0161, 0.8053, 0.8067], ["O", 0.5242, 0.7637, 0.5875], ["La", 0.2314, 0.8069, 0.7815], ["La", 0.8814, 0.4894, 0.8199], ["Lu", 0.8412, 0.9769, 0.2804], ["O", 0.9768, 0.2063, 0.7044], ["Lu", 0.7269, 0.5396, 0.5889], ["La", 0.7195, 0.9124, 0.6494], ["O", 0.6637, 0.6383, 0.5297], ["O", 0.4789, 0.2339, 0.7349], ["La", 0.534, 0.4699, 0.7222], ["O", 0.6926, 0.8909, 0.4157], ["O", 0.2725, 0.8478, 0.2415], ["O", 0.9907, 0.5926, 0.43], ["O", 0.4672, 0.9737, 0.8024], ["La", 0.6066, 0.4692, 0.4558], ["La", 0.9675, 0.3749, 0.3934], ["O", 0.0285, 0.3828, 0.2828], ["Lu", 0.0094, 0.9278, 0.531], ["O", 0.9031, 0.8444, 0.4562], ["O", 0.7142, 0.5887, 0.3739], ["O", 0.3653, 0.3579, 0.4992], ["Lu", 0.281, 0.4491, 0.4355], ["O", 0.9299, 0.8938, 0.6954], ["Lu", 0.9338, 0.7371, 0.3872], ["O", 0.4631, 0.4503, 0.2565], ["O", 0.8326, 0.1838, 0.4562], ["La", 0.6033, 0.5203, 0.8768], ["O", 0.3318, 0.6652, 0.7939], ["O", 0.7264, 0.5714, 0.7881], ["O", 0.8694, 0.6457, 0.8875], ["La", 0.0646, 0.5889, 0.5239], ["O", 0.1107, 0.1852, 0.8012], ["La", 0.1166, 0.6094, 0.2472], ["O", 0.3362, 0.6104, 0.2532], ["O", 0.2927, 0.427, 0.7149], ["La", 0.3708, 0.2164, 0.5686], ["Lu", 0.4421, 0.5554, 0.555], ["O", 0.2336, 0.9428, 0.7074], ["O", 0.1458, 0.1227, 0.6057], ["La", 0.543, 0.6923, 0.3617], ["O", 0.1249, 0.2507, 0.3858], ["O", 0.8424, 0.1145, 0.3404], ["O", 0.3245, 0.1754, 0.3203], ["O", 0.0297, 0.3948, 0.8204], ["La", 0.4939, 0.8733, 0.2482], ["O", 0.9438, 0.7141, 0.5697], ["O", 0.2641, 0.7411, 0.4758], ["Lu", 0.3573, 0.8935, 0.5376], ["O", 0.0764, 0.1168, 0.4826], ["Lu", 0.8117, 0.2516, 0.274], ["O", 0.7202, 0.0584, 0.2367], ["La", 0.8893, 0.3589, 0.6745], ["O", 0.7723, 0.9698, 0.784], ["O", 0.5604, 0.9713, 0.4981], ["O", 0.4711, 0.6327, 0.4653], ["Lu", 0.5673, 0.1939, 0.8043], ["O", 0.7312, 0.2828, 0.3483], ["La", 0.2261, 0.3416, 0.3013], ["La", 0.1702, 0.9558, 0.29], ["O", 0.1007, 0.4181, 0.4793], ["La", 0.4812, 0.055, 0.6811], ["O", 0.4448, 0.8588, 0.349], ["O", 0.658, 0.3688, 0.5358], ["La", 0.6169, 0.0625, 0.4021], ["O", 0.4837, 0.8555, 0.699], ["O", 0.9525, 0.9211, 0.3404], ["O", 0.187, 0.912, 0.3865], ["O", 0.834, 0.9714, 0.5594], ["La", 0.056, 0.2559, 0.5495], ["O", 0.1015, 0.6156, 0.7136], ["O", 0.6498, 0.7521, 0.8492], ["Lu", 0.816, 0.7969, 0.7721], ["La", 0.7037, 0.1844, 0.5441], ["O", 0.2296, 0.5471, 0.3698], ["La", 0.2719, 0.1327, 0.4225], ["O", 0.064, 0.0987, 0.2466], ["O", 0.6258, 0.7204, 0.7227], ["O", 0.472, 0.085, 0.5881], ["O", 0.5133, 0.2297, 0.4246], ["O", 0.6437, 0.7953, 0.2809], ["O", 0.7125, 0.1282, 0.6423], ["O", 0.9246, 0.3706, 0.5798], ["O", 0.6668, 0.3483, 0.8636], ["La", 0.1349, 0.1254, 0.7015], ["O", 0.4241, 0.434, 0.8196], ["Lu", 0.5463, 0.8262, 0.7816], ["O", 0.423, 0.4336, 0.3763], ["Lu", 0.6574, 0.8318, 0.5023], ["O", 0.2414, 0.9988, 0.516], ["Lu", 0.2441, 0.4445, 0.7977], ["La", 0.3044, 0.6292, 0.6632], ["O", 0.8075, 0.5209, 0.6675], ["O", 0.054, 0.6902, 0.3187], ["O", 0.2357, 0.4752, 0.5883], ["Lu", 0.9074, 0.1852, 0.7858], ["Lu", 0.2293, 0.7393, 0.3899], ["H", 0.7007, 0.3888, 0.2056], ["H", 0.075, 0.1205, 0.2073], ["H", 0.4958, 0.46, 0.2188], ["H", 0.3992, 0.5764, 0.2416], ["H", 0.6934, 0.8281, 0.8755], ["H", 0.1331, 0.153, 0.8346], ["H", 0.911, 0.6619, 0.9239], ["H", 0.9742, 0.7674, 0.8439]]}, "structure_after_r2scan": {"lattice_angstrom": [[11.0, 0.0, 0.0], [-5.5, 9.526, 0.0], [0.0, 0.0, 24.019]], "sites_fractional": [["Mo", 0.1188, 0.5765, 0.0576], ["S", 0.7837, 0.2436, 0.9921], ["S", 0.7841, 0.2427, 0.1231], ["Mo", 0.2839, 0.9099, 0.0574], ["S", 0.9511, 0.5743, 0.9935], ["S", 0.9518, 0.5772, 0.1226], ["Mo", 0.1165, 0.0764, 0.0574], ["S", 0.7834, 0.7436, 0.9935], ["S", 0.7839, 0.744, 0.1232], ["Mo", 0.284, 0.4093, 0.0576], ["S", 0.9498, 0.0767, 0.9922], ["S", 0.9485, 0.0765, 0.1219], ["Mo", 0.4506, 0.7429, 0.0558], ["S", 0.1179, 0.41, 0.9924], ["S", 0.1176, 0.4094, 0.123], ["Mo", 0.4496, 0.2424, 0.0585], ["S", 0.1175, 0.9106, 0.9927], ["S", 0.118, 0.9107, 0.123], ["Mo", 0.6173, 0.5766, 0.0582], ["S", 0.2842, 0.2427, 0.9927], ["S", 0.2825, 0.2428, 0.1232], ["Mo", 0.7826, 0.9097, 0.0576], ["S", 0.4507, 0.5747, 0.9917], ["S", 0.4504, 0.5774, 0.122], ["Mo", 0.6179, 0.077, 0.0576], ["S", 0.2829, 0.7433, 0.9915], ["S", 0.2864, 0.7446, 0.1215], ["Mo", 0.7844, 0.4089, 0.058], ["S", 0.4509, 0.0774, 0.9928], ["S", 0.4506, 0.0751, 0.1232], ["Mo", 0.951, 0.7437, 0.0578], ["S", 0.6169, 0.4079, 0.9941], ["S", 0.6173, 0.4099, 0.1231], ["Mo", 0.95, 0.2438, 0.0573], ["S", 0.618, 0.9114, 0.9916], ["S", 0.6151, 0.9079, 0.1218], ["O", 0.7965, 0.2895, 0.769], ["O", 0.2393, 0.7649, 0.6002], ["O", 0.7913, 0.4363, 0.2411], ["O", 0.533, 0.4676, 0.6189], ["La", 0.0611, 0.7758, 0.6598], ["Lu", 0.9312, 0.0613, 0.4113], ["La", 0.5779, 0.3782, 0.3227], ["O", 0.0487, 0.8227, 0.8037], ["O", 0.5454, 0.7785, 0.591], ["La", 0.2686, 0.8347, 0.7798], ["La", 0.9199, 0.5183, 0.8205], ["Lu", 0.8389, 0.9842, 0.2781], ["O", 0.003, 0.2287, 0.707], ["Lu", 0.7503, 0.5545, 0.5888], ["La", 0.7431, 0.9314, 0.6486], ["O", 0.6847, 0.6536, 0.5307], ["O", 0.5124, 0.2627, 0.7363], ["La", 0.565, 0.4961, 0.7218], ["O", 0.7001, 0.9048, 0.4119], ["O", 0.2598, 0.8609, 0.2336], ["O", 0.9961, 0.608, 0.4306], ["O", 0.5031, 0.0051, 0.8049], ["La", 0.6187, 0.481, 0.4569], ["La", 0.9769, 0.3934, 0.3934], ["O", 0.0356, 0.3988, 0.2838], ["Lu", 0.0266, 0.9471, 0.5311], ["O", 0.9045, 0.8637, 0.4572], ["O", 0.721, 0.6034, 0.3723], ["O", 0.3786, 0.3735, 0.5008], ["Lu", 0.2958, 0.4714, 0.4378], ["O", 0.9571, 0.918, 0.6961], ["Lu", 0.9394, 0.754, 0.389], ["O", 0.4788, 0.4891, 0.2607], ["O", 0.8443, 0.1971, 0.4518], ["La", 0.6382, 0.5508, 0.8762], ["O", 0.3634, 0.692, 0.7999], ["O", 0.7562, 0.5982, 0.7911], ["O", 0.9112, 0.6829, 0.8904], ["La", 0.079, 0.607, 0.5241], ["O", 0.1454, 0.213, 0.8017], ["La", 0.0961, 0.6161, 0.2458], ["O", 0.3237, 0.63, 0.237], ["O", 0.3268, 0.4562, 0.716], ["La", 0.3907, 0.2315, 0.5695], ["Lu", 0.4651, 0.5722, 0.5572], ["O", 0.2609, 0.972, 0.706], ["O", 0.1623, 0.1376, 0.6049], ["La", 0.553, 0.7037, 0.3613], ["O", 0.1293, 0.2696, 0.3845], ["O", 0.8451, 0.1268, 0.336], ["O", 0.3359, 0.1949, 0.3155], ["O", 0.0616, 0.4189, 0.8249], ["La", 0.4855, 0.8868, 0.2492], ["O", 0.965, 0.7363, 0.57], ["O", 0.2781, 0.7587, 0.4734], ["Lu", 0.3753, 0.9105, 0.5366], ["O", 0.0891, 0.1343, 0.4809], ["Lu", 0.8193, 0.2625, 0.2727], ["O", 0.7213, 0.0714, 0.2296], ["La", 0.9172, 0.3815, 0.6755], ["O", 0.8098, 0.9908, 0.7956], ["O", 0.5794, 0.9843, 0.4982], ["O", 0.4914, 0.6489, 0.4665], ["Lu", 0.6011, 0.2249, 0.8065], ["O", 0.7316, 0.2933, 0.3446], ["La", 0.2342, 0.3597, 0.3027], ["La", 0.172, 0.9718, 0.291], ["O", 0.1102, 0.4347, 0.4781], ["La", 0.5106, 0.0806, 0.682], ["O", 0.4467, 0.8806, 0.3452], ["O", 0.6791, 0.3836, 0.535], ["La", 0.623, 0.0773, 0.4022], ["O", 0.5021, 0.8774, 0.704], ["O", 0.9513, 0.9298, 0.3379], ["O", 0.1896, 0.9286, 0.3869], ["O", 0.8527, 0.9913, 0.5597], ["La", 0.0787, 0.2763, 0.5507], ["O", 0.1276, 0.6363, 0.715], ["O", 0.6606, 0.776, 0.8592], ["Lu", 0.8504, 0.8239, 0.7718], ["La", 0.7248, 0.1977, 0.5448], ["O", 0.2572, 0.5706, 0.3678], ["La", 0.2849, 0.1536, 0.4231], ["O", 0.0628, 0.1094, 0.2449], ["O", 0.6572, 0.7505, 0.7259], ["O", 0.4935, 0.1004, 0.5877], ["O", 0.5248, 0.242, 0.4241], ["O", 0.6369, 0.8049, 0.2759], ["O", 0.7383, 0.1476, 0.6433], ["O", 0.9447, 0.3905, 0.5805], ["O", 0.7068, 0.3782, 0.8674], ["La", 0.1641, 0.1482, 0.7015], ["O", 0.4513, 0.4531, 0.8238], ["Lu", 0.5771, 0.8522, 0.7861], ["O", 0.4302, 0.4374, 0.3801], ["Lu", 0.6811, 0.8468, 0.4995], ["O", 0.2587, 0.0173, 0.5153], ["Lu", 0.2764, 0.4704, 0.7987], ["La", 0.3308, 0.6531, 0.6631], ["O", 0.8322, 0.5454, 0.6692], ["O", 0.0623, 0.7071, 0.3205], ["O", 0.2579, 0.4922, 0.589], ["Lu", 0.9391, 0.2083, 0.7892], ["Lu", 0.2381, 0.7568, 0.3884], ["H", 0.7493, 0.4482, 0.208], ["H", 0.0805, 0.138, 0.2065], ["H", 0.5451, 0.5609, 0.2359], ["H", 0.3872, 0.5926, 0.2377], ["H", 0.7336, 0.869, 0.87], ["H", 0.181, 0.1824, 0.832], ["H", 0.9625, 0.741, 0.9213], ["H", 0.0088, 0.7897, 0.8414]]}, "definitions": "The barrier for holes is the channel's valence edge less the insulator's, and that for electrons is the insulator's conduction edge less the channel's. By our own rule, the glass's valence edge passes over one filled level for every 20 anions, which in oxides usually puts it 0.2 to 0.7 eV under the highest, and with nitrogen can put it further. Its conduction edge passes over up to as many empty levels that are spread over fewer than ten atoms.", "run_times": ["r²SCAN and HSE06 on the channel in our DFT code, 2 runs (3 to 12 atoms): 8 to 30 s each on 16 vCPUs (AMD EPYC, Intel Xeon).", "melt, quench and vibrations of the glass with PET-MAD, 6 runs (95 atoms): 1,756 to 2,484 s each on 4 vCPUs (AMD EPYC).", "r²SCAN relaxation of the glass in our DFT code, 6 runs (95 atoms): 167 to 783 s each on 16 vCPUs (AMD EPYC).", "levels of the glass in our DFT code, once with HSE06 and twice with dielectric-dependent PBE0, 6 runs (95 atoms): 409 to 747 s each on 16 vCPUs (AMD EPYC, Intel Xeon).", "melt and quench of the film with PET-MAD, 16 runs (112 atoms): 1,248 to 2,432 s each on 4 vCPUs (AMD EPYC).", "relaxation of the sheet on the film with PET-MAD and D3, 16 runs (148 atoms): 366 to 640 s each on 4 vCPUs (AMD EPYC).", "r²SCAN+rVV10 relaxation of the stack in our DFT code, 16 runs (148 atoms): 103 to 236 s each on 16 vCPUs (AMD EPYC, Intel Xeon)."]}